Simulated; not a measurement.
{"formula": "La2NiRh4Sn3", "space_group": "P-4m2", "property": "Bader charges", "method": {"name": "r²SCAN, with Bader's analysis of the density", "program": "our DFT code", "known_error": "In our tests on over 100 crystals, our DFT code's and VASP's mean charges of an element differed by 0.01 e in the median, and by about 0.3 e at most, in perchlorates, where our DFT code's match a calculation with all the electrons."}, "notes": ["Sites are numbered by element in the order of the structure's list, and are given only where an element's atoms differ by 0.05 e or more.", "A Bader charge is not an oxidation state: in a salt it's usually smaller, and in an alloy it also counts how the atoms share the space.", "Our own script averages the atoms' charges, and gives any maximum of the density on a bond between two like atoms of a non-metal or metalloid to those atoms.", "Electrons between the atoms, as in an electride, count as an atom's unless the density has a maximum there.", "The values leave out spin–orbit coupling.", "The remaining notes are on the crystal's structure and ground state.", "r²SCAN can give a metal moments that are too large, or that the real one lacks, and can choose the wrong order."], "caution": "The crystal's structure or ground state is in some doubt; see the notes after the results.", "structure": {"cell": {"a": 4.363, "c": 10.894}, "sites": [["La", "2g", 0, 0.5, 0.2398], ["Ni", "1a", 0, 0, 0], ["Rh", "1c", 0.5, 0.5, 0.5], ["Rh", "1d", 0, 0, 0.5], ["Rh", "2g", 0, 0.5, 0.8709], ["Sn", "1b", 0.5, 0.5, 0], ["Sn", "2g", 0, 0.5, 0.6305]], "relaxed_in": "r²SCAN", "starting_structure": "a calculated one from the Alexandria database"}, "values": {"mean_charges_e": {"La": 1.6, "Ni": -0.11, "Rh": -0.93, "Sn": 0.21}, "charges_of_unlike_sites_e": {"Rh1": -0.78, "Rh2": -0.77, "Rh3": -1.09, "Sn1": 0.26, "Sn2": 0.19}, "mean_basin_volumes_Å3": {"La": 22.1, "Ni": 15.2, "Rh": 21.8, "Sn": 20.3}}, "ground_state": {"method": "r²SCAN", "program": "our DFT code", "energy_above_hull_meV_per_atom": 77, "magnetic_order": "ferromagnetic", "kind_of_order_is_decided_in_this_method": false}, "notes_on_the_results": {"notes": ["The remaining notes are on the crystal's structure and ground state.", "The magnetic order is undecided, since the lowest states are too close to rank with confidence."]}, "run_times": {"this_property": ["Our DFT code, r²SCAN single point with Bader charges (10 atoms, 512 k-points, spin-polarised): 38 s on 16 vCPUs (AMD EPYC)."]}}